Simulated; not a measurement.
{"material": "amorphous SiZnO₃ on GaN", "family": "amorphous insulators on GaN and silicon carbide", "design": {"channel": "GaN", "host": "Zn", "guest": "Si", "share": 0.5, "nitrogen": 0}, "what": "one cell of amorphous SiZnO₃", "formula": "Zn25O75Si25", "method": "Quenched from the melt with the learned potential PET-MAD, which also gave the vibrations, and relaxed with its cell in r²SCAN (our DFT code). The gap with vibrations is from one snapshot, so its difference from the gap at rest is noisy. A gap is at Γ. It passes over one filled level for every 20 anions, and up to as many empty ones that are spread over fewer than ten atoms. The optical permittivity is from r²SCAN in VASP.", "check_against_measurements": {"summary": "Barriers for holes were compared with 18 photoemission values from three groups, mostly of simple oxides on GaN. A change of insulator within one group's values was 0.63 eV off, against 1.03 eV for predicting no change, but among the metal oxides alone it was hardly better than predicting no change. Barriers for electrons failed the same check (1.6 eV off, no better than no change), and oxynitrides, the interface's own dipole and the other properties are unchecked.", "properties": {"barrier for holes": {"bar": "missed, with an error in a change of 0.63 eV, where 0.5 was allowed and predicting no change gives 1.03", "least_change_taken_as_resolved": "0.65 eV"}}, "failed": {"barrier for electrons": "an error in a change of 1.63 eV, against a bar of 0.50 and 1.60 for predicting no change"}}, "known_limit": "Against 12 measured cases on GaN and SiC, ten of this method's conduction edges were within about 0.8 eV, as often high as low. MgO's was about 3 eV too low, and that of an oxide of Al and Ti 1.5 eV too high. So a change in the barrier for electrons between insulators was no better than predicting none.", "caveats": ["By our own rule, a cell is partly crystallised if its cations' strongest Bragg peak is over half a perfect crystal's. Glassy ones have 0.15 to 0.4 of it, and some lie between.", "The hybrid's gaps of these glasses can miss those of real films by about 2 eV either way. Silica's is 9.9 eV against a measured 8.9 (Afanas'ev and Stesmans, 2000), and MgO's barriers on GaN are 2.3 eV for holes and 0.1 for electrons, against a measured 1.2 and 2.8 (Supardan and colleagues, 2019)."], "quench_ps": 15.3, "partly_crystallised": false, "density_g_cm3": 3.348, "optical_permittivity_zz": 2.618, "gap_ev": {"r2scan": 3.276, "hse06": 4.559, "dielectric_dependent_pbe0": 6.675, "dielectric_dependent_pbe0_with_vibrations": 6.55}, "cations": {"Si": {"anions_around": 4.0, "median_bond_angstrom": 1.624}, "Zn": {"anions_around": 3.76, "median_bond_angstrom": 1.968}}, "largest_force_left_ev_angstrom": 0.062, "structure_from_learned_potential": {"lattice_angstrom": [[12.089, 0.0, 0.0], [0.0, 12.089, 0.0], [0.0, 0.0, 12.089]], "sites_fractional": [["Si", 0.5485, 0.7138, 0.4949], ["O", 0.6499, 0.4435, 0.6091], ["O", 0.8658, 0.8671, 0.2687], ["O", 0.9121, 0.119, 0.4398], ["Zn", 0.1235, 0.597, 0.6151], ["Si", 0.8064, 0.9439, 0.1755], ["O", 0.0247, 0.1967, 0.0279], ["Zn", 0.8889, 0.5329, 0.4296], ["Zn", 0.5517, 0.0818, 0.7368], ["Zn", 0.7787, 0.1563, 0.8424], ["Zn", 0.8118, 0.7757, 0.5356], ["O", 0.8511, 0.0965, 0.6956], ["O", 0.8682, 0.2848, 0.7891], ["O", 0.9998, 0.4649, 0.3345], ["O", 0.8699, 0.2943, 0.259], ["Si", 0.3322, 0.7198, 0.89], ["Zn", 0.786, 0.1946, 0.3784], ["O", 0.9656, 0.6839, 0.7404], ["Si", 0.8846, 0.7328, 0.2839], ["Zn", 0.282, 0.4808, 0.7948], ["O", 0.4234, 0.746, 0.9876], ["Zn", 0.2653, 0.0999, 0.5358], ["O", 0.71, 0.0291, 0.4829], ["O", 0.1216, 0.0826, 0.4852], ["O", 0.8987, 0.0427, 0.9201], ["O", 0.7425, 0.4781, 0.4074], ["O", 0.6198, 0.1601, 0.8619], ["Zn", 0.0773, 0.7684, 0.0995], ["O", 0.3786, 0.7458, 0.7699], ["O", 0.0558, 0.3668, 0.159], ["Zn", 0.9218, 0.8852, 0.9733], ["O", 0.3904, 0.4233, 0.0844], ["O", 0.298, 0.1652, 0.7845], ["Zn", 0.2091, 0.7669, 0.4428], ["O", 0.1357, 0.741, 0.5732], ["O", 0.7862, 0.8759, 0.0618], ["O", 0.4404, 0.2701, 0.2669], ["O", 0.0741, 0.9202, 0.0177], ["O", 0.4917, 0.0659, 0.2513], ["Si", 0.348, 0.0805, 0.8758], ["Zn", 0.9649, 0.0215, 0.7664], ["O", 0.3787, 0.1453, 0.4236], ["O", 0.5715, 0.2909, 0.0414], ["Zn", 0.0376, 0.8182, 0.6688], ["Si", 0.6719, 0.5268, 0.9145], ["Si", 0.4807, 0.7576, 0.1077], ["Zn", 0.9158, 0.6394, 0.8941], ["Si", 0.8651, 0.3903, 0.8676], ["Si", 0.5178, 0.4128, 0.0785], ["Zn", 0.2597, 0.4887, 0.0333], ["O", 0.5584, 0.6427, 0.3879], ["O", 0.4359, 0.9988, 0.8188], ["O", 0.887, 0.0497, 0.1425], ["O", 0.1978, 0.6045, 0.1354], ["O", 0.7412, 0.4116, 0.9118], ["O", 0.9566, 0.7326, 0.0034], ["Si", 0.6865, 0.3931, 0.4903], ["O", 0.213, 0.8153, 0.1789], ["O", 0.5773, 0.4267, 0.207], ["Si", 0.8999, 0.5829, 0.6823], ["Si", 0.9118, 0.1235, 0.0301], ["O", 0.5964, 0.696, 0.127], ["O", 0.2441, 0.0145, 0.9261], ["O", 0.7592, 0.2836, 0.5167], ["O", 0.8071, 0.2066, 0.0137], ["Si", 0.0336, 0.1754, 0.457], ["Si", 0.5617, 0.3202, 0.2902], ["O", 0.1684, 0.4727, 0.6852], ["Si", 0.3904, 0.1444, 0.2892], ["Si", 0.1567, 0.9138, 0.9129], ["O", 0.6191, 0.5507, 0.794], ["O", 0.9008, 0.878, 0.6119], ["O", 0.651, 0.8112, 0.503], ["O", 0.3969, 0.7027, 0.199], ["Zn", 0.1424, 0.3392, 0.615], ["O", 0.063, 0.2545, 0.351], ["Zn", 0.4707, 0.2387, 0.5067], ["O", 0.4783, 0.2051, 0.6585], ["Si", 0.5672, 0.0, 0.1663], ["Si", 0.0565, 0.3309, 0.0283], ["O", 0.4191, 0.1546, 0.9635], ["Zn", 0.8701, 0.2471, 0.6308], ["Zn", 0.7554, 0.2632, 0.1469], ["O", 0.0822, 0.9229, 0.7954], ["O", 0.0179, 0.262, 0.5641], ["Si", 0.391, 0.9028, 0.4772], ["O", 0.576, 0.5071, 0.0032], ["Si", 0.2651, 0.6943, 0.2132], ["Si", 0.6151, 0.9469, 0.5207], ["O", 0.2917, 0.5913, 0.9027], ["Si", 0.5512, 0.1719, 0.9788], ["O", 0.6634, 0.2345, 0.274], ["Si", 0.9937, 0.3418, 0.2756], ["O", 0.4992, 0.8898, 0.1321], ["O", 0.9506, 0.3951, 0.9689], ["O", 0.0071, 0.7061, 0.2385], ["O", 0.5771, 0.9529, 0.6491], ["Zn", 0.2566, 0.9537, 0.2339], ["O", 0.2962, 0.8897, 0.3839], ["O", 0.8934, 0.4997, 0.7899], ["Zn", 0.0917, 0.5704, 0.2608], ["O", 0.3838, 0.3708, 0.7675], ["O", 0.2811, 0.2598, 0.597], ["O", 0.7564, 0.6267, 0.9422], ["O", 0.7915, 0.6612, 0.2182], ["Zn", 0.4191, 0.8815, 0.7108], ["O", 0.2204, 0.7959, 0.9141], ["O", 0.562, 0.6445, 0.6086], ["O", 0.339, 0.9612, 0.5862], ["Si", 0.648, 0.5641, 0.6664], ["O", 0.687, 0.9789, 0.2249], ["O", 0.5074, 0.958, 0.4402], ["Si", 0.3611, 0.2572, 0.7083], ["O", 0.773, 0.6219, 0.6483], ["O", 0.2242, 0.6539, 0.3357], ["O", 0.5663, 0.3489, 0.4274], ["O", 0.1661, 0.3742, 0.972], ["Zn", 0.853, 0.015, 0.5502], ["O", 0.4295, 0.7764, 0.5128], ["Zn", 0.7484, 0.7194, 0.0711], ["Zn", 0.6431, 0.6148, 0.2643], ["O", 0.5973, 0.0758, 0.0599], ["O", 0.2805, 0.103, 0.2299], ["O", 0.961, 0.5342, 0.5762], ["O", 0.8749, 0.6973, 0.4139]]}, "structure_after_r2scan": {"lattice_angstrom": [[12.054, -0.278, -0.165], [-0.278, 12.109, 0.231], [-0.165, 0.231, 12.029]], "sites_fractional": [["Si", 0.5513, 0.7122, 0.4926], ["O", 0.6453, 0.4442, 0.5959], ["O", 0.8578, 0.8591, 0.2758], ["O", 0.9114, 0.1256, 0.456], ["Zn", 0.1266, 0.6095, 0.6238], ["Si", 0.803, 0.9389, 0.1797], ["O", 0.0284, 0.1941, 0.0391], ["Zn", 0.8896, 0.525, 0.4326], ["Zn", 0.5466, 0.0986, 0.7249], ["Zn", 0.7755, 0.1548, 0.8473], ["Zn", 0.8078, 0.7728, 0.5304], ["O", 0.8492, 0.1012, 0.7043], ["O", 0.8548, 0.2931, 0.7936], ["O", 0.997, 0.4595, 0.3384], ["O", 0.8743, 0.2816, 0.2649], ["Si", 0.3346, 0.7239, 0.8924], ["Zn", 0.7758, 0.1846, 0.3903], ["O", 0.971, 0.6844, 0.735], ["Si", 0.8864, 0.7277, 0.2885], ["Zn", 0.2971, 0.4879, 0.7991], ["O", 0.4241, 0.7477, 0.9944], ["Zn", 0.2623, 0.064, 0.5151], ["O", 0.707, 0.0381, 0.4796], ["O", 0.1158, 0.0875, 0.517], ["O", 0.9021, 0.0429, 0.9269], ["O", 0.7398, 0.4744, 0.3946], ["O", 0.6175, 0.165, 0.8601], ["Zn", 0.0786, 0.7626, 0.1005], ["O", 0.3883, 0.7474, 0.774], ["O", 0.0612, 0.3638, 0.1675], ["Zn", 0.9221, 0.887, 0.9867], ["O", 0.3923, 0.4238, 0.0837], ["O", 0.2948, 0.1804, 0.7622], ["Zn", 0.1891, 0.7653, 0.4284], ["O", 0.1239, 0.7498, 0.5644], ["O", 0.7814, 0.8728, 0.0663], ["O", 0.4399, 0.2629, 0.2587], ["O", 0.0826, 0.9136, 0.0155], ["O", 0.4876, 0.0594, 0.2508], ["Si", 0.341, 0.0933, 0.8571], ["Zn", 0.9633, 0.0258, 0.7744], ["O", 0.3686, 0.1386, 0.4168], ["O", 0.5683, 0.2918, 0.0382], ["Zn", 0.0339, 0.8277, 0.6603], ["Si", 0.6762, 0.5258, 0.9131], ["Si", 0.4852, 0.75, 0.1157], ["Zn", 0.911, 0.6561, 0.8864], ["Si", 0.8652, 0.3925, 0.8768], ["Si", 0.5187, 0.4118, 0.0736], ["Zn", 0.2609, 0.4901, 0.0382], ["O", 0.5767, 0.6447, 0.3899], ["O", 0.4255, 0.013, 0.8033], ["O", 0.8942, 0.0405, 0.149], ["O", 0.1943, 0.5963, 0.1387], ["O", 0.75, 0.4173, 0.9343], ["O", 0.9492, 0.731, 0.0107], ["Si", 0.683, 0.3898, 0.4838], ["O", 0.2231, 0.8047, 0.1702], ["O", 0.5825, 0.424, 0.2023], ["Si", 0.9015, 0.5801, 0.6822], ["Si", 0.9136, 0.1205, 0.0372], ["O", 0.599, 0.6886, 0.134], ["O", 0.2372, 0.0249, 0.9103], ["O", 0.7593, 0.2871, 0.5186], ["O", 0.8078, 0.1984, 0.0196], ["Si", 0.0346, 0.1816, 0.4762], ["Si", 0.5631, 0.314, 0.2848], ["O", 0.179, 0.4858, 0.6877], ["Si", 0.3873, 0.1366, 0.2823], ["Si", 0.1574, 0.9143, 0.9061], ["O", 0.6284, 0.5299, 0.7871], ["O", 0.8922, 0.8784, 0.611], ["O", 0.6482, 0.8188, 0.5089], ["O", 0.4004, 0.6888, 0.2052], ["Zn", 0.1531, 0.3572, 0.6095], ["O", 0.0704, 0.2562, 0.3657], ["Zn", 0.4328, 0.2616, 0.4947], ["O", 0.4808, 0.2245, 0.6489], ["Si", 0.5645, 0.9988, 0.1686], ["Si", 0.0624, 0.3279, 0.0371], ["O", 0.414, 0.1629, 0.9484], ["Zn", 0.8721, 0.2558, 0.6375], ["Zn", 0.7606, 0.2575, 0.1504], ["O", 0.0743, 0.9222, 0.7923], ["O", 0.0234, 0.2707, 0.577], ["Si", 0.3885, 0.8875, 0.4701], ["O", 0.576, 0.5091, 0.9965], ["Si", 0.2683, 0.6845, 0.2149], ["Si", 0.6117, 0.9522, 0.5208], ["O", 0.2867, 0.596, 0.9058], ["Si", 0.5464, 0.1755, 0.9733], ["O", 0.6624, 0.231, 0.2735], ["Si", 0.9971, 0.3366, 0.2832], ["O", 0.5022, 0.8813, 0.1433], ["O", 0.958, 0.3892, 0.9737], ["O", 0.0133, 0.7129, 0.2513], ["O", 0.5763, 0.9641, 0.6489], ["Zn", 0.2604, 0.9458, 0.2153], ["O", 0.289, 0.8889, 0.3767], ["O", 0.8913, 0.5046, 0.7977], ["Zn", 0.0872, 0.5684, 0.2638], ["O", 0.3976, 0.382, 0.7746], ["O", 0.301, 0.307, 0.5812], ["O", 0.7521, 0.6371, 0.9325], ["O", 0.8005, 0.6492, 0.2174], ["Zn", 0.4268, 0.8854, 0.7133], ["O", 0.2271, 0.8034, 0.9052], ["O", 0.5623, 0.6429, 0.6104], ["O", 0.3369, 0.9377, 0.5797], ["Si", 0.6495, 0.5584, 0.6597], ["O", 0.6884, 0.9838, 0.2245], ["O", 0.5027, 0.9552, 0.4387], ["Si", 0.3705, 0.2797, 0.6992], ["O", 0.7757, 0.6195, 0.6428], ["O", 0.224, 0.6478, 0.3386], ["O", 0.5631, 0.3433, 0.4198], ["O", 0.1727, 0.3696, 0.9793], ["Zn", 0.8467, 0.0186, 0.5625], ["O", 0.428, 0.762, 0.4965], ["Zn", 0.7476, 0.7119, 0.0715], ["Zn", 0.6539, 0.5933, 0.2715], ["O", 0.5843, 0.0754, 0.0573], ["O", 0.2778, 0.0952, 0.2163], ["O", 0.9595, 0.5252, 0.5823], ["O", 0.874, 0.6899, 0.4193]]}, "run_times": ["r²SCAN and HSE06 on the channel's crystal in our DFT code (4 atoms): 11 s on 16 vCPUs (Intel Xeon).", "melt, quench and vibrations of the glass with PET-MAD, 6 runs (125 atoms): 3,108 to 3,259 s each on 4 vCPUs (AMD EPYC).", "r²SCAN relaxation of the glass in our DFT code, 6 runs (125 atoms): 172 to 608 s each on 16 vCPUs (AMD EPYC, Intel Xeon).", "levels of the glass in our DFT code, once with HSE06 and twice with dielectric-dependent PBE0, 6 runs (125 atoms): 510 to 662 s each on 16 vCPUs (AMD EPYC, Intel Xeon).", "melt and quench of the insulator on the channel with PET-MAD, 10 runs (307 atoms): 1,429 to 1,799 s each on 16 vCPUs (AMD EPYC).", "r²SCAN relaxation of the stack in our DFT code, 10 runs (397 atoms): 340 to 1,220 s each on 16 vCPUs (Intel Xeon)."]}